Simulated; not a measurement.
{"formula": "IrPt2Ge4", "space_group": "C2/m", "property": "Bader charges", "method": {"name": "r²SCAN, with Bader's analysis of the density", "program": "our DFT code", "known_error": "In our tests on over 100 crystals, our DFT code's and VASP's mean charges of an element differed by 0.01 e in the median, and by about 0.3 e at most, in perchlorates, where our DFT code's match a calculation with all the electrons."}, "notes": ["Sites are numbered by element in the order of the structure's list, and are given only where an element's atoms differ by 0.05 e or more.", "A Bader charge is not an oxidation state: in a salt it's usually smaller, and in an alloy it also counts how the atoms share the space.", "Our own script averages the atoms' charges, and gives any maximum of the density on a bond between two like atoms of a non-metal or metalloid to those atoms.", "Electrons between the atoms, as in an electride, count as an atom's unless the density has a maximum there.", "The values leave out spin–orbit coupling."], "values": {"mean_charges_e": {"Ir": -0.73, "Pt": -0.74, "Ge": 0.55}, "charges_of_unlike_sites_e": {"Ge1": 0.48, "Ge2": 0.62}, "mean_basin_volumes_Å3": {"Ir": 19.5, "Pt": 20.0, "Ge": 14.8}}, "structure": {"cell": {"a": 12.179, "b": 3.471, "c": 6.26, "beta": 116.15}, "sites": [["Ir", "2a", 0, 0, 0], ["Pt", "4i", 0.2606, 0, 0.3058], ["Ge", "4i", 0.0874, 0, 0.4458], ["Ge", "4i", 0.3611, 0, 0.0334]], "relaxed_in": "r²SCAN", "starting_structure": "a calculated one from the Alexandria database"}, "ground_state": {"method": "r²SCAN", "program": "our DFT code", "energy_above_hull_meV_per_atom": 38, "magnetic_order": "none"}, "run_times": {"this_property": ["Our DFT code, r²SCAN single point with Bader charges (7 atoms, 768 k-points): 15 s on 16 vCPUs (AMD EPYC)."]}}